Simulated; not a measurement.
{"formula": "Mg2Ni6N", "space_group": "Fm-3m", "property": "electric field gradients and quadrupole couplings", "method": {"name": "r²SCAN", "program": "our DFT code", "known_error": "In our tests on 74 crystals, none a known magnet or with a U, 83 quadrupole couplings lay typically 10% from the measured ones, but small ones can be far off, and in four salts with nearly degenerate d orbitals Fe's Mössbauer splittings were mostly 1.6 to 3 times too large."}, "notes": ["The gradients are for atoms at rest. Vzz is the tensor's principal value of largest size. A coupling is the size of eQVzz/h, for the isotope's tabulated quadrupole moment Q (Stone, IAEA, INDC(NDS)-0833, 2021).", "The gradient at Ni is less sure than the known error says. In our repeats of gradients over 0.3 × 10²¹ V/m² that passed our other checks, our DFT code's and VASP's sizes differed by over a quarter at 17 of 48 sites of Ni and 12 of 44 of Ir, against 4% of all others.", "The gradients are those of the magnetic state, whose order, uneven filling of the orbitals or slight distortion can give a site a gradient or an asymmetry that the structure's symmetry forbids. Where it makes a site's atoms differ, the largest is given. An NQR line leaves out the hyperfine field of that order, which would split it."], "caution": "The crystal's structure or ground state is in some doubt; see the notes after the results.", "values": {"sites": {"Mg": {"Vzz_1e21_V_per_m2": 0.0}, "Ni": {"Vzz_1e21_V_per_m2": 3.57, "asymmetry": 0.0, "Vzz_axis": "along ⟨100⟩ (towards a neighbouring N)", "isotope": "61Ni", "quadrupole_coupling_size_MHz": 14.0, "highest_NQR_line_MHz": 6.98}, "N": {"Vzz_1e21_V_per_m2": 0.0}}}, "structure": {"cell": {"a": 7.35}, "sites": [["Mg", "8c", 0.25, 0.25, 0.25], ["Ni", "24e", 0.2552, 0, 0], ["N", "4a", 0, 0, 0]], "relaxed_in": "r²SCAN", "starting_structure": "a calculated one from the Alexandria database"}, "ground_state": {"method": "r²SCAN", "program": "our DFT code", "energy_above_hull_meV_per_atom": 113, "magnetic_order": "ferromagnetic", "kind_of_order_is_decided_in_this_method": false}, "notes_on_the_results": {"notes": ["Among the atoms of Ni, Vzz lies along 3 different directions.", "By Löwdin's projections, Ni's d orbitals hold 8.93 electrons, and dxy + dx²−y² − (dxz + dyz)/2 − dz² is +0.36, with z along the axis of Vzz. These counts move charge from anions to cations, so they compare only between sites with like neighbours, and to about 0.03 electron. A positive imbalance makes Vzz more positive, but uneven p orbitals, which aren't counted, often outweigh it.", "The remaining notes are on the crystal's structure and ground state.", "The magnetic order is undecided, since the lowest states are too close to rank with confidence. DFT often gives a metal weak moments that the real one lacks, so this one's may not be real."]}, "run_times": {"this_property": ["Our DFT code, r²SCAN single point with electric field gradients (9 atoms, 16×16×16 k-mesh, spin-polarised): 28 s on 16 vCPUs (AMD EPYC).", "Our DFT code, r²SCAN single point with electric field gradients (9 atoms, 12×12×12 k-mesh, spin-polarised): 44 s on 4 vCPUs (AMD EPYC).", "Our DFT code, r²SCAN single point (9 atoms, 1,024 k-points, spin-polarised): 35 s on 4 vCPUs (AMD EPYC).", "Together these used 13 vCPU-minutes."]}}